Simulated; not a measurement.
{"formula": "TiIr5", "space_group": "Cmmm", "property": "optical response and colour of a metal", "method": {"name": "r²SCAN", "program": "dft", "known_error": "In our tests on 21 metals, its reflectance near 633 nm missed the measured one by 4 percentage points in the median, but by 19 to 28 in copper, TiN and AuAl₂, and in an earlier test by 38 in VN."}, "notes": ["The spectrum is that of independent particles, without local fields or spin–orbit coupling. The free electrons' damping isn't calculated, but taken as 0.1 eV. The transitions between bands are smeared by 0.1 eV, and their lifetimes, which would smooth peaks and dips, are left out.", "A reflectance is a flat surface's at normal incidence, and the colour is that of its mirror reflection in daylight. They and ε are means over polarisations. The film is free-standing and has that mean ε, and the sunlight is AM1.5G. The sphere is far smaller than the wavelength, and a value for a range is a mean over photon energy.", "The lowest plasmon is taken as the first energy at which ε₁ rises through zero with an ε₂ under 2, or under 5 if that zero is sharp."], "values": {"unscreened_plasma_energy_of_free_electrons_eV": 5.65, "least_unscreened_plasma_energy_over_polarisations_eV": 4.16, "polarisation_of_plasmon_and_onset": "along a", "lowest_plasmon_eV": null, "interband_onset_eV": null, "reflectance_percent": {"450 nm": 66, "550 nm": 66, "633 nm": 66, "650 nm": 67}, "permittivity_at_633_nm": {"ε1": -4.7, "ε2": 41}, "interband_ε2": {"0.5 eV": 115, "0.75 eV": 76, "1 eV": 67, "1.25 eV": 50, "1.5 eV": 45, "2 eV": 40, "3 eV": 29, "5 eV": 8.1}, "plasmonic_quality_−ε1/ε2_at_633_nm": 0.11, "colour_CIELAB": {"L*": 85, "a*": 1, "b*": 0, "C*": 1}, "sunlight_absorbed_by_an_opaque_piece_percent": 30, "daylight_through_a_10_nm_film_percent": 10, "width_of_hyperbolic_range_eV": 0.0, "absorption_of_a_small_sphere_in_water_um2_per_um3": {"400 to 700 nm": 7.3, "700 to 1350 nm": 2.9}, "mean_interband_ε2_from_800_to_2500_nm": 66}, "structure": {"cell": {"a": 3.841, "b": 11.603, "c": 3.844}, "sites": [["Ti", "2a", 0, 0, 0], ["Ir", "2c", 0.5, 0, 0.5], ["Ir", "4i", 0, 0.3358, 0], ["Ir", "4j", 0, 0.1677, 0.5]], "relaxed_in": "r²SCAN", "starting_structure": "a calculated one from the Alexandria database"}, "ground_state": {"method": "r²SCAN", "program": "dft", "energy_above_hull_meV_per_atom": 40, "magnetic_order": "none"}, "notes_on_the_results": {"notes": ["The free electrons' plasma energy is 5.65 eV (6.5 along a, 4.2 along b and 6.1 along c). The plasmon is given for light polarised along a, where the crystal conducts best. That polarisation's ε₁ first rises through zero at 1.60 eV, but with an ε₂ of 42 that is too damped to count as a plasmon. That polarisation has no plasmon up to 24 eV.", "For light polarised along a, the ε₂ of the transitions between bands is already over 1 at 0.3 eV, the lowest energy that is looked at, so no onset is given.", "The absorption of a small sphere of it in water has no strong, clear peak between 0.5 and 5 eV, but rises to 47 μm² per μm³ by 5 eV. The sphere's plasmon needs ε₁ near −3.5 and a small ε₂.", "From 0.65 eV to 0.85 eV, ε₁ is negative for one polarisation and positive for another, and that is the widest of several such stretches. But to count as hyperbolic it has to be larger in size than ε₂ in both, and no such range is 0.05 eV wide. Within that stretch it comes nearest at 0.76 eV, where ε is −63 + 63i along a, 3.3 + 110i along b and −41 + 73i along c."]}, "run_times": {"this_property": ["r²SCAN single point with independent-particle optics (6 atoms, 672 k-points, 336-point k-mesh for the optics, 107 bands, k·p interpolation between the k-points): 99 s on 4 vCPUs (AMD EPYC)."]}}